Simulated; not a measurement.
{"formula": "Ba2BiTaO6", "space_group": "C2/m", "property": "point defect", "of": {"defect": "N on O's site", "site": ["O", "8j", 0.0347, 0.2678, 0.3073]}, "method": {"name": "HSE06 supercell at one k-point, with the atoms held where r²SCAN left them after a search in PBEsol, and corrected for its size", "program": "VASP 6.6.1, with our DFT code for the band gap and the permittivities, and pydefect 0.10.1 for the correction", "known_error": "Only two deep acceptors' levels were checked, which were 0.06 and 0.13 eV deeper than measured."}, "notes": ["Only the nearest neighbours are listed, so longer bonds may be left out.", "In such a compound of Bi and Ta, HSE06's gap may be too wide as well as too narrow, and the levels' depths err with it.", "The remaining notes are on the crystal's structure and ground state.", "With spin–orbit coupling a gap in r²SCAN is usually too narrow, so it needn't be nearer the real one than the gap without."], "caution": "Some of these results are doubtful; see the notes after them.", "structure": {"cell": {"a": 10.462, "b": 6.046, "c": 6.11, "beta": 125.29}, "sites": [["Ba", "4i", 0.2488, 0, 0.7442], ["Bi", "2a", 0, 0, 0], ["Ta", "2d", 0, 0.5, 0.5], ["O", "4i", 0.2712, 0, 0.2073], ["O", "8j", 0.0347, 0.2678, 0.3073]], "relaxed_in": "r²SCAN", "starting_structure": "a calculated one from the Materials Project"}, "values": {"host_band_gap_eV": 3.53, "stable_charges": null, "transition_levels": [{"charges": "+1/-1", "above_valence_band_eV": null, "below_conduction_band_eV": null}]}, "ground_state": {"method": "r²SCAN", "program": "our DFT code", "energy_above_hull_meV_per_atom": 10, "magnetic_order": "none"}, "notes_on_the_results": {"notes": ["The perfect crystal gains by a distortion that a defect or a carrier set off in another calculation, so it is probably unstable at 0 K, and these numbers are for the undistorted form.", "Charges from +1 to −1 were calculated, in a supercell of 60 atoms whose images lie 10.5 Å apart. There, at one mean-value k-point, away from Γ, VASP relaxed ten defect structures with PBEsol, and then, with r²SCAN, the best at each charge that the defect held. A relaxation stops, often at its first step in the second functional, once it is predicted to gain under 4 meV more in the first or 8 meV in the second, and that gain is counted. One that runs out of steps may have up to 50 meV left. The size correction (after Kumagai and Oba) uses a static permittivity of 86 to 122 by axis. Of two sites it is on the one that is lowest at a charge of −1, by 0.07 eV in PBEsol. Its other charges were started only there, and on another site its levels may differ.", "VASP then ran HSE06 on two of the defect's structures and on the perfect cell, with the atoms held. Those are the states that were stable in r²SCAN or might become so, and the hybrid hasn't tested any other charge. The valence-band top is the perfect cell's highest level, moved by r²SCAN's step from its k-point to the true top, and the gap of 3.5 eV is HSE06's by our DFT code. These values leave out spin–orbit coupling, which narrows the ground state's gap by 0.59 eV.", "As the Fermi level rises through the gap, the defect's charge seems to go from +1 to −1. (+1/−1) isn't settled: at a charge of 0, the search for a trapped hole found only one that has at most a quarter of its orbital on any one atom, and whose depth this method can't give. Such a carrier can still be a small polaron that one atom shares with its neighbours. By r²SCAN or r²SCAN+rVV10, with the self-interaction taken out, most that we examined had over two thirds of their orbital on seven atoms. Whatever that state's energy, the charges +1 and −1 cross 0.65 eV above the valence-band top and 2.88 eV below the conduction-band bottom, so the acceptor level is at least that deep. The charge of +1 may not be stable at all, since the state at a charge of 0 may lie lower.", "Counting from the valence-band top, the study from r²SCAN's energies, in the same gap, has (+1/−1) unsettled at 0.76 eV. Not all of that study's levels are settled.", "At a charge of −1, it has 1 Ta at 1.92 Å, 1 Bi at 2.20 Å and 2 Ba at 2.89 Å, where O had 1 Ta at 2.00 Å, 1 Bi at 2.34 Å and 2 Ba at 2.80 to 2.83 Å. At a charge of +1, it has 1 Ta at 2.02 Å, 1 Bi at 2.13 Å and 2 Ba at 2.94 Å, where O had 1 Ta at 2.00 Å, 1 Bi at 2.34 Å and 2 Ba at 2.80 to 2.83 Å.", "The remaining notes are on the crystal's structure and ground state.", "Without spin–orbit coupling, a wide gap in r²SCAN of an oxide of Bi is typically within about 10% of the measured edge of absorption."]}, "run_times": {"this_property": ["Our DFT code, r²SCAN single point (10 atoms, 4×4×4 k-mesh): 7 s on 4 vCPUs (AMD EPYC).", "Our DFT code, HSE06 single point with band energies (10 atoms, 4×4×4 k-mesh, bands at 1 k-point): 62 s on 16 vCPUs (AMD EPYC).", "Our DFT code, r²SCAN single point with band energies (10 atoms, 5×5×5 k-mesh, bands at 4 k-points): 13 s on 4 vCPUs (AMD EPYC).", "Our DFT code, r²SCAN DFPT Γ-point phonons, permittivity and Born charges with their ground state (10 atoms, 105 k-points, further k-points of its own for the field's response): 30 s on 16 vCPUs (AMD EPYC).", "Our DFT code, r²SCAN DFPT Γ-point phonons with their ground state (10 atoms, 7×7×7 k-mesh): 33 s on 16 vCPUs (AMD EPYC).", "pydefect, finite-size charge corrections, 15 runs: 2 s each on 4 vCPUs, summing to 30 s.", "Its runs, timed or not, include those on the perfect crystal, and the semilocal search for the defect's structures."]}}